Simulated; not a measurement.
{"formula": "C4H12F2Ga2N2O8P2", "space_group": "P-1", "property": "orbital make-up of the electronic states", "method": {"name": "r²SCAN+rVV10, with Löwdin's projections of the states", "program": "our DFT code", "known_error": "In our tests on 61 crystals, our DFT code and VASP agreed within 0.05 eV on a centre and 1 point on a share nine times in ten, but another choice of orbitals often changes a share by 10 to 60% of itself, and typically moves a centre by 0.1 eV, or by 0.3 for an early metal's d and 0.7 for a metal's p."}, "notes": ["Our DFT code projects the states on free atoms' orbitals, made orthogonal by Löwdin's method, and our own script averages over energy, so counts and shares are approximate.", "A shell's centre is the mean energy of the middle 80% of its filled states, over all its element's atoms, and its marks are the means around their 10% and 90% points. Its count includes its share of the bonds, so a formally empty shell has one too.", "Energies are from the valence-band top, and states are counted down to −12 eV, or −17 for Ga 4s. A shell may have gaps between its marks, so its centre is a mean and needn't be a level. Weight in a distant band can pull a mark far out, and the centre too.", "The shares of the highest filled and the lowest empty state are means over any states that are degenerate with them. Those within 0.3 eV can differ, since a flatter band nearby can outweigh that state.", "The rest of the states lies in shells that aren't named, such as most elements' outer s, or in no orbital, as between the atoms.", "The remaining notes are on the crystal's structure and ground state.", "The gap in r²SCAN+rVV10 is typically 20 to 30% too narrow, by our tests."], "caution": "Some of these results are doubtful; see the notes after them.", "structure": {"cell": {"a": 5.037, "b": 6.295, "c": 8.88, "alpha": 77.1, "beta": 79.74, "gamma": 89.31}, "sites": [["N", "2i", 0.1438, 0.4997, 0.3458], ["H", "2i", -0.0072, 0.4652, 0.2889], ["H", "2i", 0.07, 0.8358, 0.2949], ["H", "2i", 0.1974, 0.1664, 0.438], ["H", "2i", 0.2627, 0.7487, 0.4449], ["H", "2i", 0.3235, 0.5154, 0.2656], ["H", "2i", 0.3396, 0.3477, 0.5295], ["Ga", "2i", 0.3335, 0.8061, 0.8571], ["C", "2i", 0.0897, 0.7087, 0.3972], ["C", "2i", 0.1642, 0.3148, 0.4809], ["P", "2i", 0.2383, 0.2746, 0.9371], ["O", "2i", 0.0712, 0.7531, 0.0378], ["O", "2i", 0.3183, 0.2558, 0.0994], ["O", "2i", 0.3165, 0.5002, 0.8265], ["O", "2i", 0.381, 0.111, 0.8499], ["F", "2i", 0.2653, 0.8763, 0.6593]], "relaxed_in": "r²SCAN+rVV10", "starting_structure": "a measured one from the Crystallography Open Database"}, "values": {"filled_shells": {"N 2p": {"electrons_per_atom": 3.6, "centre_eV": -6.87, "lower_mark_eV": -10.2, "upper_mark_eV": -2.9}, "H 1s": {"electrons_per_atom": 0.6, "centre_eV": -5.37, "lower_mark_eV": -9.7, "upper_mark_eV": -2.7}, "Ga 4s": {"electrons_per_atom": 0.5, "centre_eV": -6.85, "lower_mark_eV": -8.7, "upper_mark_eV": -3.5}, "Ga 4p": {"electrons_per_atom": 0.7, "centre_eV": -4.6, "lower_mark_eV": -7.4, "upper_mark_eV": -2.2}, "C 2p": {"electrons_per_atom": 2.9, "centre_eV": -4.77, "lower_mark_eV": -8.5, "upper_mark_eV": -2.6}, "P 3p": {"electrons_per_atom": 1.1, "centre_eV": -4.85, "lower_mark_eV": -6.6, "upper_mark_eV": -2.5}, "O 2p": {"electrons_per_atom": 5.0, "centre_eV": -2.57, "lower_mark_eV": -6.4, "upper_mark_eV": -0.3}, "F 2p": {"electrons_per_atom": 5.6, "centre_eV": -2.24, "lower_mark_eV": -4.0, "upper_mark_eV": -1.5}}, "shares_within_0.3_eV_of_the_valence_band_top_percent": {"O 2p": 95, "F 2p": 2, "N 2p": 1, "the rest": 1}, "shares_within_0.3_eV_of_the_conduction_band_bottom_percent": {"Ga 4s": 37, "H 1s": 14, "O 2p": 6, "C 2p": 3, "F 2p": 3, "Ga 4p": 2, "N 2p": 1, "the rest": 34}, "shares_of_the_highest_filled_state_percent": {"O 2p": 95, "F 2p": 3, "N 2p": 1, "the rest": 1}, "shares_of_the_lowest_empty_state_percent": {"Ga 4s": 37, "H 1s": 16, "O 2p": 5, "C 2p": 3, "F 2p": 3, "the rest": 35}}, "ground_state": {"method": "r²SCAN+rVV10", "program": "our DFT code", "energy_above_hull_meV_per_atom": 65, "magnetic_order": "none"}, "notes_on_the_results": {"notes": ["What a shell has below the lowest energy that is counted, as in the 2s bands of N, O and F, is left out, so its count can be short. That limit may run through a band here, so the marks and centres of N 2p may depend on it."]}, "run_times": {"this_property": ["Our DFT code, r²SCAN+rVV10 single point with density of states (32 atoms, 60 k-points, 693-point k-mesh for the density of states): 59 s on 16 vCPUs (AMD EPYC)."]}}